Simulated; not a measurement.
{"formula": "Ca6Pt2Au", "space_group": "Immm", "property": "orbital make-up of the electronic states", "method": {"name": "r²SCAN, with Löwdin's projections of the states", "program": "our DFT code", "known_error": "In our tests on 61 crystals, our DFT code and VASP agreed within 0.05 eV on a centre and 1 point on a share nine times in ten, but another choice of orbitals often changes a share by 10 to 60% of itself, and typically moves a centre by 0.1 eV, or by 0.3 for an early metal's d and 0.7 for a metal's p."}, "notes": ["Our DFT code projects the states on free atoms' orbitals, made orthogonal by Löwdin's method, and our own script averages over energy, so counts and shares are approximate.", "A shell's centre is the mean energy of the middle 80% of its filled states, over all its element's atoms, and its marks are the means around their 10% and 90% points. Its count includes its share of the bonds, so a formally empty shell has one too.", "Energies are from the Fermi level, and states are counted down to −12 eV. A shell may have gaps between its marks, so its centre is a mean and needn't be a level. Weight in a distant band can pull a mark far out, and the centre too.", "Densities of states are of both spins, and are converged to about 5%, except beside narrow peaks and in dips. Those at the Fermi level are averaged over about 0.1 eV, so beside a steep edge they take in its tail.", "The empty d shell of Ca is projected on for the shares, and not for the counts.", "The d shell of Ca is wide enough to take in part of the neighbours' states, so its weight at the Fermi level can be too high.", "These states are calculated without spin–orbit coupling, which would split Au 5d and Pt 5d."], "caution": "Some of these results are doubtful; see the notes after them.", "structure": {"cell": {"a": 4.966, "b": 7.028, "c": 14.856}, "sites": [["Ca", "4g", 0, 0.2422, 0], ["Ca", "8l", 0, 0.2541, 0.33], ["Pt", "4i", 0, 0, 0.1666], ["Au", "2c", 0.5, 0.5, 0]], "relaxed_in": "r²SCAN", "starting_structure": "a calculated one from the Alexandria database"}, "values": {"filled_shells": {"Pt 5d": {"electrons_per_atom": 9.6, "centre_eV": -3.21, "lower_mark_eV": -3.4, "upper_mark_eV": -3.1}, "Au 5d": {"electrons_per_atom": 9.9, "centre_eV": -5.13, "lower_mark_eV": -5.2, "upper_mark_eV": -5.0}}, "states_at_the_fermi_level_per_eV_per_atom": 0.35, "mean_states_per_eV_per_atom_in_ranges_from_the_fermi_level": {"−1.5 to 0 eV": 0.47, "−0.3 to 0 eV": 0.32, "0 to 0.3 eV": 0.45, "0 to 1.5 eV": 0.83}, "shares_at_the_fermi_level_percent": {"Ca 3d": 43, "Pt 5d": 3, "Au 5d": 1, "the rest": 53}, "states_at_the_fermi_level_per_eV_per_atom_of_its_element": {"Ca 3d": 0.23, "Pt 5d": 0.052, "Au 5d": 0.021}}, "ground_state": {"method": "r²SCAN", "program": "our DFT code", "energy_above_hull_meV_per_atom": 38, "magnetic_order": "none"}, "notes_on_the_results": {"notes": ["Within 1.5 eV of the Fermi level the density of states, per eV and atom and averaged over about 0.1 eV, is highest (1.44) at +0.95 eV. It stays above half of that from +0.33 to +1.18 eV. Within 1.5 eV of the Fermi level it is lowest (0.13) at +1.40 eV.", "The rest of the states lies in shells that aren't named, such as most elements' outer s, or in no orbital, as between the atoms. At the Fermi level it is so large that the named shells are a poor description. Most metals' empty p shells aren't projected on, so their neighbours' counts and shares take in part of that weight."]}, "run_times": {"this_property": ["Our DFT code, r²SCAN single point with density of states, 2 runs (9 atoms, 8×8×8 k-mesh, 14×14×14 k-mesh for the density of states): 48 to 52 s each on 16 vCPUs (AMD EPYC).", "Of these, the runs added for the analysis of the shells (methods run: r²SCAN) used 14 vCPU-minutes.", "Of these, the runs added for the analysis of the Fermi level (methods run: r²SCAN) used 13 vCPU-minutes.", "A calculation may also rest on runs that weren't added for it."]}}